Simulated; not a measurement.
{"formula": "Ti3NiAl2N", "space_group": "Fd-3m", "property": "electron–phonon coupling and superconductivity", "method": {"name": "Harmonic phonons and their coupling to the electrons by linear response in r²SCAN, without spin–orbit coupling, and then the isotropic Eliashberg equations, with an assumed μ* of 0.13, the conventional value (arXiv:cond-mat/9604124), which we take at the phonons' root mean square energy", "program": "dft", "known_error": "In our tests on 39 superconductors it gave 0.3 to 5.5 times the measured transition temperature, and typically 1.3 times, on 20 its λ was typically 1.5 times the value inferred from experiment, and a few metals that hardly superconduct, or don't, got transitions of up to 12 K."}, "notes": ["The mesh of phonons stands for a supercell 11 Å wide. The electrons' smearing of 0.4 eV, with which the phonons were calculated, can hide a weak charge-density wave. For the sums over the Fermi surface, the phonons and their coupling were interpolated onto a much denser mesh.", "A transition temperature of zero means that none was found down to 0.1 K."], "caution": "Some of these results are doubtful; see the notes after them.", "structure": {"origin_choice": 2, "cell": {"a": 11.318}, "sites": [["Ti", "48f", 0.4397, 0.125, 0.125], ["Ni", "16c", 0, 0, 0], ["Al", "32e", 0.2074, 0.2074, 0.2074], ["N", "16d", 0.5, 0.5, 0.5]], "relaxed_in": "r²SCAN", "starting_structure": "a measured one from the Crystallography Open Database"}, "values": {"electron_phonon_coupling_lambda": 0.18, "lambda_by_the_element_that_moves": {"Ti": 0.1, "Ni": 0.03, "Al": 0.03, "N": 0.02}, "three_lowest_branches_share_of_lambda_percent": 3, "most_strongly_coupled_share_of_the_zone_that_gives_half_of_lambda_percent": 43, "superconducting_temperature_K": 0.0, "superconducting_temperature_at_other_mu_star_K": {"0.10": 0, "0.16": 0}, "superconducting_temperature_anisotropic_K": 0.0, "sommerfeld_coefficient_with_phonon_enhancement_mJ_per_K2_per_mol_of_formula_units": 5.3, "states_of_both_spins_at_fermi_level_per_eV_per_atom": 0.27, "plasma_energy_eV": 1.6, "root_mean_square_fermi_speed_1e6_m_per_s": 0.22, "coupling_weighted_logarithmic_mean_phonon_energy_meV": 30, "coupling_weighted_root_mean_square_phonon_energy_meV": 36, "lambda_times_mean_square_phonon_energy_meV2": 230, "phonon_energy_below_which_half_of_lambda_lies_meV": 29, "highest_phonon_energy_meV": 68}, "ground_state": {"method": "r²SCAN", "program": "dft", "energy_above_hull_meV_per_atom": 0, "magnetic_order": "none"}, "notes_on_the_results": {"notes": ["Those differ slightly, which adds to the error of any difference between the runs, and can by itself fail a check.", "The density of states is averaged over much less than 0.1 eV, and a mean over that range differs from it.", "With an eighth of the points on the mesh for the Fermi surface, λ comes out 2% lower. The density of states on the mesh for the Fermi surface is 5% above the converged one, so λ is probably about as much too high. The figure that is given for the states at the Fermi level is the converged one, and not the mesh's. There were 2 runs, in which the phonons' mesh, the k-points and the Fermi surface's mesh stood for supercells of the following widths. At 11, 34 and 91 Å, the Fermi surface wasn't well resolved, and λ was 0.18. The run at 11, 34 and 136 Å gave this result. The phonons' own mesh wasn't refined. At q = (0.5, 0.5, 0.5) in the reciprocal axes of the cell that is given, where a distortion would double the primitive cell, the phonons are merely interpolated, so an instability there could be missed."]}, "run_times": {"this_property": ["r²SCAN single point, 2 runs (28 atoms): 11 s (3×3×3 k-mesh) and 18 s (6×6×6 k-mesh) on 4 vCPUs.", "r²SCAN relaxation (28 atoms, 5×5×5 k-mesh, 2 steps): 24 s on 4 vCPUs (Intel Xeon 6975P-C).", "r²SCAN DFPT electron–phonon coupling with its ground state, Boltzmann resistivity and Eliashberg equations (28 atoms, 108 k-points, 4-point q-mesh, 2,048-point fine k- and q-mesh): 66 min on 60 vCPUs (Intel Xeon).", "r²SCAN DFPT electron–phonon coupling with its ground state, Boltzmann resistivity and Eliashberg equations (28 atoms, 108 k-points, 4-point q-mesh, 6,912-point fine k- and q-mesh): 3.5 h on 60 vCPUs (Intel Xeon).", "Together these used 276 vCPU-hours."]}}